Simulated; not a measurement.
{"formula": "MgMn2(BO3)2", "space_group": "R-3", "property": "effective masses", "method": {"name": "r²SCAN+U without spin–orbit coupling or phonons, as the bare bands' conductivity masses, averaged over each edge's carriers at 300 K", "program": "The DFT code and BoltzTraP2 26.3.1"}, "notes": ["A carrier's mass is the harmonic mean over directions.", "The distance to the next band is the least at one k-point, among the states within 0.1 eV of the edge.", "The moments are held in their order, which a real crystal may have lost at 300 K. Another order, even of nearly the same energy, can halve or double a heavy mass.", "These masses can depend strongly on the U, and with the same U two codes differed by a quarter in one of our tests. Real carriers in such a crystal may hop as small polarons, which are left out.", "Coordinates of k are in the reciprocal axes of the conventional cell.", "The remaining notes are on the crystal's structure and ground state.", "In our tests on oxides of divalent Mn or Ni, the gap in r²SCAN with a U was mostly too narrow, by up to 1.8 eV.", "r²SCAN+U can choose the wrong magnetic order, or give one to a crystal that really has none."], "caution": "Some of these results are doubtful; see the notes after them.", "values": {"electron_mass_mₑ": 0.51, "electron_masses_by_direction_mₑ": {"in the ab plane": 0.51, "along c": 0.53}, "electron_density_of_states_mass_mₑ": 0.5, "effective_density_of_conduction_states_at_300_K_per_cm3": 9e+18, "conduction_bottom_at": "Γ", "distance_to_the_next_conduction_band_of_its_spin_eV": 0.92, "hole_mass_mₑ": 4.3, "hole_masses_by_direction_mₑ": {"in the ab plane": 3.1, "along c": 22}, "hole_density_of_states_mass_mₑ": 11, "effective_density_of_valence_states_at_300_K_per_cm3": 9e+20, "valence_top_at": "zone-boundary point k = (0.5, 0, 0.5)", "distance_to_the_next_valence_band_of_its_spin_eV": 0.29}, "structure": {"cell": {"a": 4.861, "c": 15.802}, "sites": [["Mg", "3a", 0, 0, 0], ["Mn", "6c", 0, 0, 0.1933], ["B", "6c", 0, 0, 0.4146], ["O", "18f", 0.0303, 0.4054, 0.2499]], "relaxed_in": "r²SCAN+U (U = 1.7 eV on Mn)", "starting_structure": "a calculated one from the Alexandria database"}, "ground_state": {"method": "r²SCAN+U", "program": "dft", "energy_above_hull_meV_per_atom": 8, "magnetic_order": "antiferromagnetic"}, "notes_on_the_results": {"notes": ["The remaining notes are on the crystal's structure and ground state.", "The crystal's relaxation moved far from the starting structure.", "The crystal's relaxation began in space group P-1 with 11 atoms in the primitive cell, and ended within 0.03 Å of the higher symmetry of space group R-3."], "on_the_method": {"known_error": "We have no test on magnets or on bands as narrow as its holes', whose masses depend strongly on the functional and the U, and whose real carriers often hop as small polarons."}}, "run_times": {"this_property": ["r²SCAN+U single point with band energies, 5 runs (11 atoms, 432 k-points, spin-polarised): from 11 s (bands at 94 k-points) to 29 s (bands at 320 k-points) on 16 vCPUs (AMD EPYC), summing to 94 s.", "BoltzTraP2, band interpolation and Boltzmann transport (11 atoms, 6 bands, 461 irreducible k-points): 10 s on 4 vCPUs (AMD EPYC).", "Together these used 26 vCPU-minutes."]}}